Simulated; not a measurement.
{"formula": "RbK2Bi", "space_group": "P-6m2", "property": "Bader charges", "method": {"name": "r²SCAN+rVV10, with Bader's analysis of the density", "program": "our DFT code", "known_error": "In our tests on over 100 crystals, our DFT code's and VASP's mean charges of an element differed by 0.01 e in the median, and by about 0.3 e at most, in perchlorates, where our DFT code's match a calculation with all the electrons."}, "notes": ["A Bader charge is not an oxidation state: in a salt it's usually smaller, and in an alloy it also counts how the atoms share the space.", "Our own script averages the atoms' charges, and gives any maximum of the density on a bond between two like atoms of a non-metal or metalloid to those atoms.", "The values leave out spin–orbit coupling.", "The remaining notes are on the crystal's structure and ground state.", "Without spin–orbit coupling, the gap in r²SCAN+rVV10 of a compound of Pb, Bi or Po can be far wider than the real one, as it is in PbTe and Bi₂Te₃.", "With spin–orbit coupling a gap in r²SCAN+rVV10 is usually too narrow, so it needn't be nearer the real one than the gap without."], "values": {"mean_charges_e": {"Rb": 0.66, "K": 0.7, "Bi": -2.05}, "mean_basin_volumes_Å3": {"Rb": 36.1, "K": 28.9, "Bi": 87.5}}, "structure": {"cell": {"a": 6.18, "c": 11.144}, "sites": [["Rb", "2g", 0, 0, 0.3341], ["K", "1c", "1/3", "2/3", 0], ["K", "1d", "1/3", "2/3", 0.5], ["K", "2i", "2/3", "1/3", 0.1673], ["Bi", "1a", 0, 0, 0], ["Bi", "1f", "2/3", "1/3", 0.5]], "relaxed_in": "r²SCAN+rVV10", "starting_structure": "a calculated one from the Open Quantum Materials Database"}, "ground_state": {"method": "r²SCAN+rVV10", "program": "our DFT code", "energy_above_hull_meV_per_atom": 22, "magnetic_order": "none"}, "notes_on_the_results": {"notes": ["The remaining notes are on the crystal's structure and ground state.", "The crystal lies 22 meV per atom above another structure of this formula, one from the Materials Project in space group Fm-3m.", "Spin–orbit coupling takes the ground state's density of states at the Fermi level from 0.00 to 0.25 per eV per atom."]}, "run_times": {"this_property": ["Our DFT code, r²SCAN+rVV10 single point with Bader charges (8 atoms, 144 k-points): 33 s on 4 vCPUs (Intel Xeon)."]}}